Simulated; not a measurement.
{"formula": "Sn2Bi", "space_group": "Fmmm", "property": "optical response and colour of a metal", "method": {"name": "r²SCAN+rVV10", "program": "dft", "known_error": "In our tests on 21 metals, its reflectance near 633 nm missed the measured one by 4 percentage points in the median, but by 19 to 28 in copper, TiN and AuAl₂, and in an earlier test by 38 in VN."}, "notes": ["The spectrum is that of independent particles, without local fields or spin–orbit coupling. The free electrons' damping isn't calculated, but taken as 0.1 eV. The transitions between bands are smeared by 0.1 eV, and their lifetimes, which would smooth peaks and dips, are left out.", "A reflectance is a flat surface's at normal incidence, and the colour is that of its mirror reflection in daylight. They and ε are means over polarisations. The film is free-standing and has that mean ε, and the sunlight is AM1.5G. The sphere is far smaller than the wavelength, and a value for a range is a mean over photon energy.", "The lowest plasmon is taken as the first energy at which ε₁ rises through zero with an ε₂ under 2, or under 5 if that zero is sharp. The strongest peak of energy loss can lie far higher."], "values": {"unscreened_plasma_energy_of_free_electrons_eV": 7.73, "least_unscreened_plasma_energy_over_polarisations_eV": 6.9, "polarisation_of_plasmon_and_onset": "along a", "lowest_plasmon_eV": 4.95, "interband_onset_eV": null, "width_of_clear_window_above_plasmon_eV": 0.0, "reflectance_percent": {"450 nm": 85, "550 nm": 86, "633 nm": 87, "650 nm": 87}, "permittivity_at_633_nm": {"ε1": -35, "ε2": 18}, "interband_ε2": {"0.5 eV": 205, "0.75 eV": 105, "1 eV": 61, "1.25 eV": 43, "1.5 eV": 34, "2 eV": 16, "3 eV": 5.8, "5 eV": 2.4}, "plasmonic_quality_−ε1/ε2_at_633_nm": 1.9, "colour_CIELAB": {"L*": 94, "a*": 0, "b*": 0, "C*": 0}, "sunlight_absorbed_by_an_opaque_piece_percent": 13, "daylight_through_a_10_nm_film_percent": 15, "width_of_hyperbolic_range_eV": 0.0, "absorption_of_a_small_sphere_in_water_um2_per_um3": {"400 to 700 nm": 5.5, "700 to 1350 nm": 1.2}, "mean_interband_ε2_from_800_to_2500_nm": 78}, "structure": {"cell": {"a": 6.213, "b": 6.411, "c": 17.744}, "sites": [["Sn", "8h", 0, 0.2493, 0], ["Sn", "8i", 0, 0, 0.1574], ["Bi", "8i", 0, 0, 0.336]], "relaxed_in": "r²SCAN+rVV10", "starting_structure": "a calculated one from the Alexandria database"}, "ground_state": {"method": "r²SCAN+rVV10", "program": "dft", "energy_above_hull_meV_per_atom": 99, "magnetic_order": "none"}, "notes_on_the_results": {"notes": ["The free electrons' plasma energy is 7.73 eV (8.2 along a, 6.9 along b and 8.1 along c). The plasmon is given for light polarised along a, where the crystal conducts best. With the transitions between bands, the lowest plasmon lies at 4.95 eV, where that polarisation's ε₁ rises through zero and ε₂, with the free electrons' part, is 1.5. By axis, the lowest plasmons are: 4.95 eV along a, none under 8 eV along b and none under 8 eV along c.", "Up to 8 eV, the mean ε₂ of the transitions between bands has a local peak of 5.4 at 5.6 eV. For light polarised along a, the ε₂ of the transitions between bands is already over 1 at 0.3 eV, the lowest energy that is looked at, so no onset is given. But it falls under 1 higher up. Counting only energies below 5 eV, it stays there longest from 3.79 eV, and that stretch ends at 4.88 eV. It is over 1 at the plasmon, so no clear window, in which it would stay under 1, opens there.", "At 633 nm, by axis, ε is −41 + 12i along a, −32 + 28i along b and −33 + 14i along c. Depending on the polarisation, it reflects 92% along a, 81% along b and 88% along c, a contrast of 11 points.", "Between 0.5 and 5 eV, a small sphere of it in water absorbs with its most prominent peak at 4.51 eV, where its cross-section for each volume is 270 μm² per μm³ and ε is −3.5 + 0.74i for the polarisation that absorbs most. The sphere's plasmon needs ε₁ near −3.5 and a small ε₂.", "From 4.96 eV to 5.49 eV, ε₁ is negative for one polarisation and positive for another. But to count as hyperbolic it has to be larger in size than ε₂ in both, and no such range is 0.05 eV wide. Within that stretch it comes nearest at 5.04 eV, where ε is 0.70 + 2.4i along a, −3.9 + 2.1i along b and −3.8 + 3.3i along c."]}, "run_times": {"this_property": ["r²SCAN+rVV10 single point with independent-particle optics (6 atoms, 384 k-points, 192-point k-mesh for the optics, 94 bands, k·p interpolation between the k-points): 1.7 min on 4 vCPUs (AMD EPYC)."]}}